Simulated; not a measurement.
{"formula": "EuIr3Ge7", "space_group": "R-3c", "property": "Bader charges", "method": {"name": "r²SCAN, with Bader's analysis of the density", "program": "our DFT code", "known_error": "In our tests on over 100 crystals, our DFT code's and VASP's mean charges of an element differed by 0.01 e in the median, and by about 0.3 e at most, in perchlorates, where our DFT code's match a calculation with all the electrons."}, "notes": ["Sites are numbered by element in the order of the structure's list, and are given only where an element's atoms differ by 0.05 e or more.", "A Bader charge is not an oxidation state: in a salt it's usually smaller, and in an alloy it also counts how the atoms share the space.", "Our own script averages the atoms' charges, and gives any maximum of the density on a bond between two like atoms of a non-metal or metalloid to those atoms.", "Electrons between the atoms, as in an electride, count as an atom's unless the density has a maximum there.", "The values leave out spin–orbit coupling.", "The remaining notes are on the crystal's structure and ground state.", "r²SCAN puts Eu's filled 4f levels too high, which narrows the gap of a compound of divalent Eu or closes it, and its volume can be 5% too small. It also binds trivalent Eu too weakly, by about 0.6 eV for each Eu atom beyond its usual error, in our test against measurement.", "r²SCAN can choose the wrong magnetic order in a metal."], "structure": {"cell": {"a": 7.914, "c": 20.798}, "sites": [["Eu", "6b", 0, 0, 0], ["Ir", "18e", 0.3168, 0, 0.25], ["Ge", "6a", 0, 0, 0.25], ["Ge", "36f", 0.014, 0.2082, 0.1361]], "relaxed_in": "r²SCAN", "starting_structure": "a calculated one from the Materials Project"}, "values": {"mean_charges_e": {"Eu": 1.46, "Ir": -0.99, "Ge": 0.22}, "charges_of_unlike_sites_e": {"Ge1": 0.36, "Ge2": 0.19}, "mean_basin_volumes_Å3": {"Eu": 17.1, "Ir": 20.7, "Ge": 15.5}}, "ground_state": {"method": "r²SCAN", "program": "our DFT code", "energy_above_hull_meV_per_atom": 0, "magnetic_order": "antiferromagnetic"}, "run_times": {"this_property": ["Our DFT code, r²SCAN single point with Bader charges (22 atoms, 320 k-points, spin-polarised): 3.6 min on 16 vCPUs (AMD EPYC)."]}}